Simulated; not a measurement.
{"formula": "(H3O)2KAlF6", "space_group": "Pa-3", "property": "spin–orbit splittings at the band edges", "method": {"name": "r²SCAN with spin–orbit coupling", "program": "dft", "known_error": "In our tests on 11 semiconductors with no atom heavier than tellurium, r²SCAN's split-off energies were typically 5% under the measured ones (in Carrier and Wei, arXiv:cond-mat/0403409), while its gaps are usually too narrow, and its spin splittings have had only one test against measurement (Sakano et al., arXiv:1205.3005)."}, "notes": ["The bands, and so the gap, were made self-consistent with spin–orbit coupling, with no atom moved.", "The crystal has an inversion, which with time reversal keeps every level twofold, so no band's spins are split.", "The remaining notes are on the crystal's structure and ground state.", "The gap in r²SCAN is typically 20 to 30% too narrow, by our tests."], "values": {"r²SCAN_gap_without_the_coupling_eV": 7.91, "r²SCAN_gap_with_the_coupling_eV": 7.89, "valence_top_at": "R", "conduction_bottom_at": "Γ", "valence_spin_splitting_meV": 0, "valence_spin_splitting_coefficient_α_eV_Å": 0, "conduction_spin_splitting_meV": 0, "conduction_spin_splitting_coefficient_α_eV_Å": 0}, "structure": {"cell": {"a": 8.602}, "sites": [["K", "4a", 0, 0, 0], ["Al", "4b", 0.5, 0.5, 0.5], ["O", "8c", 0.1934, 0.1934, 0.1934], ["H", "24d", 0.1375, 0.2017, 0.6993], ["F", "24d", 0.0491, 0.0606, 0.6959]], "relaxed_in": "r²SCAN", "starting_structure": "a measured one from the Crystallography Open Database"}, "ground_state": {"method": "r²SCAN", "program": "dft", "energy_above_hull_meV_per_atom": 0, "magnetic_order": "none"}, "notes_on_the_results": {"notes": ["Without the coupling, neither edge is a threefold level that lies clear of the other bands, so no split-off energy is given."]}, "run_times": {"this_property": ["r²SCAN+SOC single point with band energies (64 atoms, 3×3×3 k-mesh, with a search for the band edges over many further k-points): 24 s on 16 vCPUs (AMD EPYC)."]}}